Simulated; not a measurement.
{"formula": "Ba4AgBi3O12", "space_group": "Im-3m", "property": "optical response and colour of a metal", "method": {"name": "r²SCAN", "program": "dft", "known_error": "In our tests on 21 metals, its reflectance near 633 nm missed the measured one by 4 percentage points in the median, but by 19 to 28 in copper, TiN and AuAl₂, and in an earlier test by 38 in VN."}, "notes": ["The spectrum is that of independent particles, without local fields or spin–orbit coupling. The free electrons' damping isn't calculated, but taken as 0.1 eV. The transitions between bands are smeared by 0.1 eV, and their lifetimes, which would smooth peaks and dips, are left out.", "A reflectance is a flat surface's at normal incidence, and the colour is that of its mirror reflection in daylight. They and ε are means over polarisations. The film is free-standing and has that mean ε, and the sunlight is AM1.5G. The sphere is far smaller than the wavelength, and a value for a range is a mean over photon energy. The dip is the lowest clear local minimum from 390 to 750 nm, and its place is only rough.", "The remaining notes are on the crystal's structure and ground state.", "r²SCAN puts Cu's and Ag's filled d levels too high, so such a compound's gap is typically 0.8 to 1.5 eV too narrow, and can close."], "caution": "Some of these results are doubtful; see the notes after them.", "structure": {"cell": {"a": 8.587}, "sites": [["Ag", "2a", 0, 0, 0], ["Ba", "8c", 0.25, 0.25, 0.25], ["Bi", "6b", 0, 0.5, 0.5], ["O", "12d", 0.25, 0, 0.5], ["O", "12e", 0.2608, 0, 0]], "relaxed_in": "r²SCAN", "starting_structure": "a calculated one from the Alexandria database"}, "values": {"unscreened_plasma_energy_of_free_electrons_eV": null, "lowest_plasmon_eV": null, "interband_onset_eV": null, "reflectance_percent": {"450 nm": 20, "550 nm": 19, "633 nm": 18, "650 nm": 17}, "permittivity_at_633_nm": {"ε1": 4.3, "ε2": 3.1}, "dip_in_reflectance": {"wavelength_nm": 700, "reflectance_percent": 16}, "interband_ε2": {"0.5 eV": 19, "0.75 eV": 7.4, "1 eV": 5.4, "1.25 eV": 7.3, "1.5 eV": 4.6, "2 eV": 3.2, "3 eV": 4.4, "5 eV": 1.3}, "colour_CIELAB": {"L*": 51, "a*": 0, "b*": -2, "C*": 2}, "sunlight_absorbed_by_an_opaque_piece_percent": 76, "daylight_through_a_10_nm_film_percent": 69, "absorption_of_a_small_sphere_in_water_um2_per_um3": {"400 to 700 nm": 13, "700 to 1350 nm": 10}, "mean_interband_ε2_from_800_to_2500_nm": 7.7}, "ground_state": {"method": "r²SCAN", "program": "dft", "energy_above_hull_meV_per_atom": 0, "magnetic_order": "none"}, "notes_on_the_results": {"notes": ["In this method it is a semimetal, whose few free carriers depend on how the Fermi level is smeared. Their plasma energy comes out about 1.1 eV, which is too rough to count as a value, and the plasmon gets none either.", "Up to 8 eV, the mean ε₂ of the transitions between bands has local peaks of 5.0 at 3.2 eV and 4.8 at 7.4 eV. It is already over 1 at 0.3 eV, the lowest energy that is looked at, so no onset is given.", "Between 0.5 and 5 eV, a small sphere of it in water absorbs with its most prominent peak at 3.64 eV, where its cross-section for each volume is 40 μm² per μm³ and ε is 1.1 + 3.4i. The sphere's plasmon needs ε₁ near −3.5 and a small ε₂."]}, "run_times": {"this_property": ["r²SCAN single point with independent-particle optics (20 atoms, 6×6×6 k-mesh, 115 empty bands): 69 min on 4 vCPUs (AMD EPYC)."]}}